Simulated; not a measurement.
{"formula": "InCrCl2F", "space_group": "P4/mmm", "property": "refractive index and optical absorption", "method": {"name": "r²SCAN+U by independent particles, moved to HSE06's gap, without excitons, local fields, phonons or spin–orbit coupling", "program": "dft", "known_error": "We have no test on magnets, and in our tests on 54 other crystals with direct gaps over 1.2 eV, it missed the refractive index measured below the gap by 3% on average."}, "notes": ["In a magnet one shift for all transitions is crude, and those within an ion's own shell, which colour many such crystals, are missing.", "Spin–orbit coupling, which is left out, may change the gap and this spectrum.", "HSE06 can hold up moments and open a false gap in a compound that is really a metal, as many with one d electron or a mixed valence are.", "The onsets share the error of HSE06's gap. In our tests on 44 magnetic insulators of 3d metals, HSE06 missed the measured gap, mostly an edge of absorption, by 0.7 eV on average, and was usually too wide.", "The remaining notes are on the crystal's structure and ground state.", "In our tests on five chlorides and bromides, the gap in r²SCAN with a U was up to 1.5 eV too narrow. We have tested no fluoride, whose gap may be several eV too narrow.", "r²SCAN+U can choose the wrong magnetic order, or give one to a crystal that really has none."], "values": {"refractive_index_at_long_wavelengths": 2.12, "electronic_permittivity": 4.48, "refractive_index_at_589_nm": 2.27, "refractive_index_at_589_nm_by_polarisation": {"across c": 2.33, "along c": 2.15}, "birefringence_at_long_wavelengths": 0.108, "birefringence_at_589_nm": 0.186, "abbe_number": null, "onset_of_direct_absorption_at_1_per_μm_eV": 2.44, "onset_above_band_gap_eV": 1.07, "onset_of_direct_absorption_at_10_per_μm_eV": 2.94, "direct_absorption_at_589_nm_per_μm": 0, "efficiency_of_an_ideal_solar_cell_0.5_μm_thick_by_direct_absorption_percent": 6.9}, "structure": {"cell": {"a": 5.218, "c": 3.917}, "sites": [["In", "1a", 0, 0, 0], ["Cr", "1d", 0.5, 0.5, 0.5], ["Cl", "2e", 0, 0.5, 0.5], ["F", "1c", 0.5, 0.5, 0]], "relaxed_in": "r²SCAN+U (U = 1 eV on Cr)", "starting_structure": "a calculated one from the Alexandria database"}, "ground_state": {"method": "r²SCAN+U", "program": "dft", "energy_above_hull_meV_per_atom": 23, "magnetic_order": "antiferromagnetic"}, "notes_on_the_results": {"notes": ["Every transition is moved up by 0.93 eV, which makes the least direct gap 2.28 eV, as in HSE06. The band gap in HSE06 is 1.37 eV, and without phonons nothing is absorbed between the two.", "The transition across r²SCAN+U's least direct gap is forbidden or nearly so: its Kane energy 2|p|²/m is under 0.01 eV. The first transition at that point whose mean Kane energy is 1 eV or more lies 1.69 eV higher.", "Some polarisation reaches 1 per μm at 2.41 eV, and at 2.89 eV all of them do, a spread of 0.49 eV. By axis, it is first reached at 2.41 eV across c and 2.89 eV along c.", "Up to 9 eV, the mean ε₂, smoothed by 0.1 eV, has peaks of 3.0 at 3.1 eV, 6.0 at 5.5 eV and 5.3 at 7.4 eV.", "The mean index rises by 0.2222 from 656 to 486 nm, for an Abbe number of 5.7, which doesn't count, since the crystal absorbs at or near those wavelengths.", "Sunlight (AM1.5G) offers 34.1 mA/cm² above the band gap of 1.37 eV, of which a film 500 nm thick on a mirror, with no reflection at its front, absorbs 7.3 by direct transitions. With only the radiative loss of a perfect absorber with that gap, a film's efficiency would be 6.9%. With so indirect a gap a real film also absorbs with a phonon's help, as silicon does, and could be far more efficient."]}, "run_times": {"this_property": ["HSE06 single point (10 atoms, 32 k-points, spin-polarised): 8 s on 16 vCPUs (AMD EPYC).", "r²SCAN+U single point with independent-particle optics (10 atoms, 392 k-points, 196-point k-mesh for the optics, 99 bands, k·p interpolation between the k-points, spin-polarised): 2.5 min on 4 vCPUs (Intel Xeon).", "r²SCAN+U single point with independent-particle optics (10 atoms, 392 k-points, 1 k-point for the optics, 25 empty bands, spin-polarised): 10 s on 16 vCPUs (AMD EPYC).", "Together these used 15 vCPU-minutes."]}}